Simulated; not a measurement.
{"formula": "Fe3Co", "space_group": "Immm", "property": "surface energy and work function", "of": {"face": "(0 1 1)", "termination": "half a plane of Fe, with Fe at 0.91 Å and Co at 1.80 Å beneath it as cut"}, "method": {"name": "r²SCAN on a slab", "program": "dft", "known_error": "In our r²SCAN tests on four faces of Fe and Ni, work functions were 0.25 to 1.0 eV too low, and Fe's mean surface energy matched measurement; other magnets' are untested."}, "notes": ["The slab was started in the crystal's magnetic order, and no other was tried at the face.", "The surface stress is rough: in our test on one face of a metal, it went from 0.8 to 1.9 N/m with the mesh and the thickness.", "The moments are sizes, for each element's outermost atoms, however deep those lie. Each is within a sphere whose radius is about 0.4 of its atom's shortest bond, so a change in that bond at the face changes the value by that alone.", "The cut leaves half of one plane on each side, and a face that ends in a whole plane can have very different values.", "The cut breaks 46.9 Fe–Fe (2.46 to 2.83 Å) and 31.3 Fe–Co (2.46 to 2.88 Å) bonds per nm², for the two new faces together.", "The slab is bare and stoichiometric. A learned potential (PET-OMat) chose its cut and starting positions, from which r²SCAN relaxed it. A reconstruction may have been missed, and no other thickness was tried.", "The remaining notes are on the crystal's structure and ground state.", "r²SCAN puts the magnetic metals Cr, Fe and Co too low in energy beside many of their compounds, so one that has been made can seem unstable, most of all where that element is among its competing phases.", "r²SCAN can give a metal moments that are too large, or that the real one lacks, and can choose the wrong order."], "structure": {"cell": {"a": 2.829, "b": 4.013, "c": 8.107}, "sites": [["Fe", "2a", 0, 0, 0], ["Fe", "4j", 0.5, 0, 0.2543], ["Co", "2c", 0.5, 0.5, 0]], "relaxed_in": "r²SCAN", "starting_structure": "a calculated one from the Alexandria database", "slab": {"atoms": 24, "thickness_A": 10.8, "surface_cell": {"a": 2.83, "b": 9.05, "gamma": 90.0}}}, "values": {"surface_energy_J_per_m2": 2.8, "work_function_eV": 3.98, "tensile_surface_stress_averaged_over_directions_N_per_m": 2.1, "outer_atoms_move_out_from_slab_middle_A": {"Fe": -0.12}, "moment_within_spheres_of_topmost_atoms_μB": {"Fe": 3.14, "Co": 1.96}, "their_moment_within_spheres_in_the_crystal_μB": {"Fe": 2.93, "Co": 1.93}}, "ground_state": {"method": "r²SCAN", "program": "dft", "energy_above_hull_meV_per_atom": 2, "magnetic_order": "ferromagnetic"}, "notes_on_the_results": {"notes": ["Another cut of this face gives 2.74 J/m², as the mean of its two sides."]}, "run_times": {"this_property": ["The learned potential PET-OMat, first guess at the structure, which DFT may not use (4 atoms): 11 s on 4 vCPUs (AMD EPYC).", "The learned potential PET-OMat, screening and relaxations of candidate slabs, 4 runs (at most 96 atoms): from 25 s (1 face) to 79 s (13 faces) on 16 vCPUs (AMD EPYC), summing to 2.6 min.", "r²SCAN relaxation in a fixed cell, 6 runs (spin-polarised, cell with vacuum): from 35 s (12 atoms, 117 k-points, 4 steps) to 2.1 min (32 atoms, 40 k-points, 5 steps) on 16 vCPUs (AMD EPYC), summing to 5.8 min.", "r²SCAN single point, 11 runs (spin-polarised): from 23 s (4 atoms, 4,900 k-points) to 2.4 min (32 atoms, 96 k-points, cell with vacuum) on 16 vCPUs (AMD EPYC), summing to 11 min.", "Together these used 5.1 vCPU-hours.", "These runs were for 6 cuts of its faces together."]}}